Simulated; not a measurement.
{"material": "amorphous SiO₂/largely crystalline HfO₂ with an oxide layer of 50% Ca and 50% La", "family": "dipole layers between amorphous silica and largely crystalline hafnia", "design": {"dopant": "Ca", "codopant": "La", "share": 50}, "added_cations_1e14_per_cm2": {"Ca": 3.63, "La": 3.63}, "method": "Learned potentials made this structure. NEP89 quenched the two films, and PET-MAD relaxed them, and then, with every mass set to 25 u, melted the middle of the stack at 5000 K, held it at 3200 K for 4.5 ps, cooled it to 1400 K in 9 ps and then to 100 K, and relaxed it. r²SCAN at 500 eV (PAW, Γ point, dipole correction) then relaxed it for up to 12 steps, towards 0.12 eV/Å. Atoms tagged 0 stayed where the potentials put them, and those tagged 2 moved as one body. The undoped stacks' and crystalline oxides' values were calculated beforehand in the DFT code, with the same PAW files. A threshold shift is the vacuum step of a blank, which is the same stack with a layer of HfO₂, less this stack's.", "check_against_measurements": "This method missed its check: for six elements, differences between mean shifts were 0.32 V off, where 0.25 was allowed and predicting no change gives 0.44. That supports a large change's direction, and not its size. The other quantities are unchecked. No measured shift was compared for Ca.", "limits": "There is no silicon channel, gate metal or fixed charge, and the layer was put at the interface by hand. The potentials have no explicit long-range electrostatics. PET-MAD's energies favour large dipoles more than r²SCAN's do, so it probably exaggerates differences between layers. The slab's free faces can set its gap. The melt's height is fixed by an assumed volume for each oxide, which the added thickness mostly repeats.", "note": "This is one small glass. Its step scatters from glass to glass by 0.6 to 1.2 V, depending on the layer, so only the mean of many is a prediction. A state's shares are as the DFT code divides it among the atoms, and another division would give other shares.", "zero_of_the_shifts": "The blank only adds HfO₂ to HfO₂, which should shift nothing, yet its vacuum step lies 0.26 ± 0.05 V from that of the stack with no layer, for an unknown cause. So the zero of these shifts is unsure by about that much, and those from the blank were mostly more negative than the measured ones.", "threshold_shift_of_all_cells_V": {"mean": -0.722, "standard_error": 0.076, "cells": 127, "mean_from_the_stack_with_no_layer": -0.454}, "r2SCAN": {"vacuum_step_hafnia_less_silica_eV": -1.198, "slab_gap_eV": 4.107, "highest_filled_state_shares": {"Si": 0.04, "O": 0.94, "Hf": 0.0, "La": 0.0, "Ca": 0.02}, "lowest_empty_state_shares": {"Si": 0.01, "O": 0.11, "Hf": 0.0, "La": 0.86, "Ca": 0.02}, "threshold_shift_V": -0.668, "largest_force_left_eV_per_angstrom": 0.115, "dopants": {"Ca": {"effective_coordination_number": 4.43, "oxygen_bond_angstrom": 2.33, "share_of_its_oxygens_on_Si": 0.94, "share_of_its_oxygens_on_Hf": 0.12}, "La": {"effective_coordination_number": 5.12, "oxygen_bond_angstrom": 2.425, "share_of_its_oxygens_on_Si": 0.81, "share_of_its_oxygens_on_Hf": 0.19}}, "Si_O_Si_bridges": 39, "oxygens_on_one_Si": 18, "O_O_bonds": 0}, "structure_from_the_learned_potentials": {"cell_angstrom": [10.5, 10.5, 29.0], "elements": "Si O O O O Si O Si O O O O O O O O Si O O O O Si Si O Si Si Si Si O O O O O O O O O Si O O O Si Si O O O Si O Si Si Si Si O O Si O O O O O O O Si Si O O Si Si O Si O O O O O O O Hf O O O O O O Hf Hf Hf Hf Hf Hf Hf O O Hf Hf Hf Hf Hf Hf Hf Hf Hf Hf O O O O O Hf O O O Hf O O Hf O O O O O O O O O O O O O Hf O O Hf O O O O O Hf O O O O O La La Ca O Ca Ca O O O La O O O Ca La O O O", "tags": "000001100110010111111111100010001000000110111110011101001001010011111110221112121112121112222121111112212212211121221112221222122211222211122112111111111111111111", "positions_angstrom": [[9.438, 1.567, 7.28], [3.667, 6.087, 7.44], [10.252, 8.343, 5.66], [7.912, 2.169, 7.433], [0.241, 3.894, 8.562], [0.6, 2.645, 15.612], [5.268, 5.876, 13.626], [0.986, 3.529, 7.188], [6.335, 0.138, 7.195], [8.028, 0.963, 10.52], [8.122, 7.789, 14.194], [3.45, 8.221, 8.963], [4.907, 9.695, 5.303], [3.819, 1.333, 11.867], [9.073, 8.654, 8.159], [1.834, 1.778, 16.198], [9.563, 6.028, 12.187], [8.416, 8.497, 10.482], [10.357, 5.056, 10.999], [4.122, 10.061, 14.785], [6.844, 9.973, 14.944], [7.137, 8.936, 13.68], [5.476, 0.445, 14.929], [8.034, 5.989, 11.875], [9.648, 4.672, 9.52], [6.342, 1.71, 7.55], [2.511, 9.424, 8.373], [1.383, 8.343, 5.863], [2.03, 9.012, 12.199], [2.467, 2.821, 7.311], [5.47, 8.047, 7.243], [5.261, 2.635, 6.734], [2.155, 6.232, 14.107], [9.355, 0.16, 6.5], [1.267, 4.969, 6.514], [10.402, 2.577, 6.424], [9.43, 6.233, 8.9], [3.481, 10.419, 5.715], [10.253, 1.352, 8.674], [1.945, 10.449, 9.505], [5.313, 6.54, 9.433], [2.72, 5.62, 6.193], [4.903, 4.45, 14.317], [8.373, 3.627, 9.875], [6.121, 2.099, 9.112], [6.096, 9.584, 10.636], [5.032, 2.193, 12.446], [7.583, 8.795, 5.915], [6.082, 9.27, 6.38], [7.252, 2.405, 10.247], [7.609, 9.9, 10.956], [9.463, 7.792, 9.417], [2.229, 6.995, 5.43], [0.972, 2.151, 10.916], [9.071, 9.065, 6.571], [2.196, 9.582, 5.145], [4.217, 3.479, 13.156], [1.453, 8.596, 7.469], [3.56, 4.339, 5.527], [10.461, 10.237, 11.09], [3.37, 10.364, 7.355], [0.489, 8.006, 9.98], [4.518, 7.212, 8.252], [3.714, 2.834, 6.214], [3.862, 3.122, 18.154], [9.978, 5.297, 13.556], [0.637, 8.743, 11.448], [2.241, 5.35, 15.463], [6.288, 2.775, 11.53], [0.597, 0.861, 10.03], [3.74, 4.709, 15.468], [3.457, 1.497, 5.284], [0.338, 9.73, 21.829], [3.842, 1.956, 22.037], [9.582, 2.34, 16.152], [7.512, 0.865, 18.061], [5.593, 0.533, 19.733], [7.341, 0.483, 23.418], [3.777, 0.571, 18.035], [7.337, 9.729, 21.831], [2.369, 5.642, 19.504], [5.606, 3.229, 20.223], [2.108, 3.179, 20.199], [5.589, 6.89, 23.849], [7.162, 4.496, 19.67], [3.84, 0.482, 23.416], [9.13, 2.088, 18.31], [7.404, 10.049, 19.684], [1.912, 7.317, 18.509], [2.089, 8.321, 22.313], [9.09, 3.074, 22.333], [9.088, 4.448, 23.802], [2.09, 1.633, 23.853], [9.103, 7.522, 18.265], [5.59, 8.32, 22.313], [0.301, 10.017, 19.708], [2.139, 1.812, 18.27], [5.594, 1.818, 18.097], [5.811, 7.358, 18.355], [3.867, 4.313, 19.737], [3.859, 9.822, 19.637], [7.338, 5.74, 23.428], [3.839, 5.74, 23.427], [5.625, 8.531, 20.142], [9.088, 6.889, 23.848], [5.588, 9.694, 23.78], [5.841, 6.923, 16.395], [2.087, 4.448, 23.802], [5.59, 3.072, 22.334], [1.092, 4.216, 15.501], [3.831, 8.185, 18.233], [2.05, 8.503, 20.175], [0.339, 5.739, 23.426], [5.303, 5.633, 19.284], [3.837, 4.48, 21.848], [0.34, 0.483, 23.416], [9.087, 3.575, 20.021], [7.237, 3.348, 18.081], [5.545, 1.387, 16.2], [0.338, 4.481, 21.847], [5.589, 4.448, 23.802], [7.34, 4.482, 21.847], [0.028, 6.276, 19.012], [0.34, 1.958, 22.038], [9.092, 9.693, 23.781], [2.088, 6.889, 23.847], [2.112, 0.491, 19.886], [3.839, 7.204, 22.031], [0.338, 7.203, 22.03], [9.09, 8.319, 22.314], [7.375, 8.701, 18.131], [7.658, 6.24, 18.872], [2.091, 3.072, 22.333], [9.09, 1.632, 23.855], [7.339, 7.203, 22.03], [7.341, 1.958, 22.039], [0.268, 0.841, 18.171], [0.16, 9.849, 14.615], [0.528, 4.507, 19.722], [5.592, 1.632, 23.855], [2.09, 9.695, 23.782], [6.241, 3.892, 14.961], [9.116, 8.636, 20.134], [3.834, 9.728, 21.828], [0.095, 7.691, 14.811], [7.655, 5.64, 15.094], [2.06, 0.345, 14.047], [0.537, 2.203, 13.986], [9.004, 0.774, 14.442], [6.135, 6.856, 11.371], [5.79, 1.342, 13.601], [9.1, 0.735, 19.992], [0.495, 3.347, 18.159], [1.348, 3.711, 12.486], [7.925, 9.916, 12.604], [0.395, 8.658, 18.068], [2.083, 6.489, 16.618], [3.993, 9.768, 11.131], [4.293, 7.628, 14.861], [9.234, 6.763, 16.451], [10.305, 7.558, 12.315], [5.722, 8.418, 13.115]]}, "structure_after_r2SCAN": {"cell_angstrom": [10.5, 10.5, 29.0], "elements": "Si O O O O Si O Si O O O O O O O O Si O O O O Si Si O Si Si Si Si O O O O O O O O O Si O O O Si Si O O O Si O Si Si Si Si O O Si O O O O O O O Si Si O O Si Si O Si O O O O O O O Hf O O O O O O Hf Hf Hf Hf Hf Hf Hf O O Hf Hf Hf Hf Hf Hf Hf Hf Hf Hf O O O O O Hf O O O Hf O O Hf O O O O O O O O O O O O O Hf O O Hf O O O O O Hf O O O O O La La Ca O Ca Ca O O O La O O O Ca La O O O", "tags": "000001100110010111111111100010001000000110111110011101001001010011111110221112121112121112222121111112212212211121221112221222122211222211122112111111111111111111", "positions_angstrom": [[9.438, 1.567, 7.28], [3.667, 6.087, 7.44], [10.252, 8.343, 5.66], [7.912, 2.169, 7.433], [0.241, 3.894, 8.562], [1.196, 2.38, 15.66], [5.505, 5.789, 13.56], [0.986, 3.529, 7.188], [6.335, 0.138, 7.195], [8.086, 0.893, 10.471], [8.858, 7.953, 14.343], [3.45, 8.221, 8.963], [4.907, 9.695, 5.303], [4.002, 1.211, 11.975], [9.073, 8.654, 8.159], [2.47, 1.494, 16.133], [9.826, 6.018, 12.176], [8.513, 8.436, 10.502], [10.439, 5.05, 10.942], [4.655, 9.888, 14.874], [7.374, 9.99, 14.979], [7.696, 8.892, 13.796], [5.96, 0.36, 14.951], [8.251, 6.048, 12.154], [9.674, 4.669, 9.516], [6.342, 1.71, 7.55], [2.511, 9.424, 8.373], [1.383, 8.343, 5.863], [2.291, 8.971, 11.952], [2.467, 2.821, 7.311], [5.47, 8.047, 7.243], [5.261, 2.635, 6.734], [2.513, 5.73, 13.903], [9.355, 0.16, 6.5], [1.267, 4.969, 6.514], [10.402, 2.577, 6.424], [9.43, 6.233, 8.9], [3.481, 10.419, 5.715], [10.253, 1.352, 8.674], [1.989, 10.496, 9.46], [5.327, 6.606, 9.466], [2.72, 5.62, 6.193], [5.288, 4.348, 14.265], [8.402, 3.616, 9.87], [6.146, 2.051, 9.124], [6.228, 9.474, 10.878], [5.246, 2.073, 12.498], [7.583, 8.795, 5.915], [6.082, 9.27, 6.38], [7.327, 2.35, 10.228], [7.761, 9.85, 11.037], [9.532, 7.788, 9.392], [2.229, 6.995, 5.43], [1.057, 2.164, 10.873], [9.071, 9.065, 6.571], [2.196, 9.582, 5.145], [4.473, 3.35, 13.221], [1.453, 8.596, 7.469], [3.56, 4.339, 5.527], [10.584, 10.212, 11.074], [3.37, 10.364, 7.355], [0.572, 8.02, 9.882], [4.518, 7.212, 8.252], [3.714, 2.834, 6.214], [4.513, 2.638, 18.125], [10.339, 5.229, 13.487], [0.831, 8.728, 11.354], [2.709, 5.1, 15.373], [6.409, 2.711, 11.522], [0.644, 0.885, 10.02], [4.236, 4.572, 15.529], [3.457, 1.497, 5.284], [1.028, 9.2, 21.747], [4.532, 1.426, 21.956], [10.206, 1.933, 16.176], [8.149, 0.379, 18.013], [6.254, 0.008, 19.712], [8.031, -0.047, 23.336], [4.465, 0.078, 17.96], [8.027, 9.199, 21.749], [3.052, 5.12, 19.257], [6.287, 2.711, 20.127], [2.782, 2.691, 20.131], [6.279, 6.36, 23.767], [7.85, 4.016, 19.609], [4.53, -0.048, 23.335], [9.786, 1.609, 18.266], [8.081, 9.547, 19.618], [2.552, 6.859, 18.408], [2.779, 7.791, 22.232], [9.78, 2.544, 22.252], [9.778, 3.918, 23.721], [2.781, 1.103, 23.771], [9.766, 7.024, 18.156], [6.28, 7.79, 22.232], [0.964, 9.525, 19.628], [2.819, 1.334, 18.2], [6.275, 1.386, 18.132], [6.5, 6.867, 18.324], [4.539, 3.836, 19.666], [4.528, 9.322, 19.551], [8.029, 5.21, 23.346], [4.529, 5.21, 23.346], [6.292, 8.002, 20.072], [9.779, 6.359, 23.767], [6.278, 9.164, 23.699], [6.462, 6.64, 16.334], [2.777, 3.918, 23.72], [6.281, 2.542, 22.252], [1.582, 3.98, 15.652], [4.498, 7.7, 18.124], [2.731, 7.981, 20.088], [1.029, 5.209, 23.345], [6.0, 5.123, 19.22], [4.528, 3.95, 21.767], [1.03, -0.047, 23.335], [9.78, 3.078, 19.96], [7.935, 2.855, 18.058], [6.07, 1.328, 16.195], [1.028, 3.951, 21.765], [6.279, 3.918, 23.72], [8.03, 3.952, 21.766], [0.711, 5.789, 18.899], [1.03, 1.428, 21.956], [9.782, 9.163, 23.7], [2.778, 6.359, 23.765], [2.793, -0.016, 19.807], [4.53, 6.674, 21.95], [1.028, 6.673, 21.948], [9.78, 7.789, 22.232], [8.047, 8.219, 18.075], [8.334, 5.754, 18.804], [2.781, 2.542, 22.252], [9.78, 1.102, 23.774], [8.029, 6.673, 21.949], [8.031, 1.428, 21.957], [0.948, 0.361, 18.102], [0.864, 9.661, 14.538], [1.209, 4.024, 19.637], [6.282, 1.102, 23.774], [2.781, 9.165, 23.7], [6.707, 3.816, 14.734], [9.794, 8.131, 20.065], [4.525, 9.198, 21.747], [0.688, 7.515, 14.774], [8.082, 5.618, 14.773], [2.678, 0.264, 13.964], [1.077, 2.063, 14.01], [9.684, 0.525, 14.393], [6.32, 6.883, 11.413], [6.079, 1.212, 13.572], [9.771, 0.236, 19.926], [1.166, 2.86, 18.102], [1.62, 3.716, 12.504], [8.277, 9.89, 12.608], [1.034, 8.199, 17.987], [2.59, 6.401, 16.371], [4.091, 9.827, 10.865], [4.805, 7.5, 15.073], [9.796, 6.394, 16.316], [10.603, 7.506, 12.247], [6.359, 8.142, 13.392]]}, "run_times": ["melt and quench of 2 cells with the learned potential PET-MAD, 64 runs (162 atoms): 2,109 to 5,651 s each on 4 vCPUs (AMD EPYC, Intel Xeon).", "r²SCAN relaxation, 128 runs (162 atoms): 99 to 1,797 s each on 16 vCPUs (AMD EPYC, Intel Xeon).", "HSE06 single point, 4 runs (162 atoms): 420 to 709 s each on 16 vCPUs (AMD EPYC)."]}